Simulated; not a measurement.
{"step": "CH3C(C)(CH3)NH2* → CH3C(CH3)NH2* + C*", "face": "Rh(111)", "about": "Part of a network of reactions for the thermal atomic layer deposition of Rh on itself. The slab was cut from the crystal at rev-vdW-DF2's lattice (a = 3.811 Å), and is 6.6 Å thick, with its lowest 50% of atoms held. In rev-vdW-DF2's tests of this slab with Cl, CO and an adatom, a finer k-mesh than the energies' moved an energy of adsorption by up to 0.01 eV (0.6%), a wider cell (where the site was the same) by 0.04 eV (2.1%), and more held layers by 0.06 eV (3.0%), where the percentages are of those energies' mean size. The clean slab has no moment in rev-vdW-DF2, but r²SCAN+rVV10 has a magnetic state that is 3 meV an atom lower, which isn't used.", "method": "Plane-wave PAW DFT in our DFT code. rev-vdW-DF2 made the structures and vibrations, from starts that learned potentials proposed, and r²SCAN+rVV10, optB88-vdW and RPBE are single points on those structures. optB88-vdW is close kin to rev-vdW-DF2, so their agreement shows little, and RPBE has no dispersion, so it binds large fragments too weakly. A star marks what is adsorbed. Each fragment is alone in its cell on a clean face, where a film that grows is crowded and rough. Energies are electronic, with no zero-point energy unless they say so. The slab is Rh64, with its lowest 32 atoms held, in a cell of 1.01 nm² by 25 Å, with a dipole correction. Its k-mesh is 2×2 shifted for structures and 3×3 shifted for energies, which are extrapolated from a Gaussian smearing of 0.2 eV. Each energy had a search for lower electronic states. rev-vdW-DF2's also tested for a magnet, and the other methods have spin only where it found one. Wavenumbers are with the slab held still, so by the reduced mass the stretch of a bond to one of its atoms is too low, by up to about half where that atom is much the lighter. Reactants and products are each at their lowest found, and apart, from runs that aren't among those timed here. Atoms count as bonded within 1.22 times the sum of their covalent radii plus 0.1 Å, and hollows of different stacking aren't told apart.", "search": "The learned potential PET-MAD began 18 scans and 40 guesses with the bonds half made, and refined the lowest, which it also tried at 24 other places. Another learned potential climbed from 32 copies of the lowest tops. DFT tried 4 of the lowest paths, and a lower one may exist. Moves between sites and conformers are taken to be faster than the step. One calculator jumped between all these structures, which is the likely cause of any warning on its trajectory's energy.", "known_errors": ["Against 15 barriers of small molecules on Ru, Rh, Ir and NiAl, derived from measurements (three are those of functionals that match molecular beams, one of them RPBE), the mean absolute error was 0.41 eV (46% of the mean size) in rev-vdW-DF2, 0.50 (55%) in r²SCAN+rVV10, 0.35 (39%) in optB88-vdW and 0.16 (18%) in RPBE. On average rev-vdW-DF2 put the 7 from the gas 0.56 eV (77%) too low, the 5 splittings on the surface 0.29 eV (31%) too low and the 3 recombinations 0.28 eV (22%) too high. In rev-vdW-DF2, 29 differences between them of over 0.2 eV (0.87 on average) were 58% off, and 86% had the right sign. So rev-vdW-DF2 missed our pass mark (0.2 eV and 25%, with differences under 50% off and 85% right in sign). RPBE met it. Trends between faces are barely tested. No measured case had a halogen, a precursor or a large ligand, or was on Mo or a silicide.", "A random 162 steps were searched again on PET-MAD alone, about three times as hard and from another seed. In rev-vdW-DF2 its top was over 0.1 eV lower (about 14% of a typical barrier) in 24, and that much higher in 11. Only 10 of the lower ones were converged saddles that lead to the products, and those were at most 0.5 eV lower.", "As a test of the program alone, VASP made r²SCAN+rVV10 single points on the same structures for 1099 steps of smaller fragments without spin. Its barriers differed from our DFT code's by a mean 0.004 eV (0.6% of their mean size), and by at most 0.03."], "outcome": "The top is a saddle that was converged on DFT's forces, with a negative curvature along its mode. DFT relaxations from its two sides gave the structures before and after it. Those could stop at 0.05 eV/Å, so either may be a shelf and no true minimum.", "top_above_the_reactants_eV": {"rev-vdW-DF2": 1.11, "r²SCAN+rVV10": 1.19, "optB88-vdW": 1.06, "RPBE": 0.87, "range": "0.32 eV, 30% of their mean size (0.13 eV without RPBE)"}, "reaction_energy_eV": {"rev-vdW-DF2": 0.31, "r²SCAN+rVV10": 0.17, "optB88-vdW": 0.31, "RPBE": 0.48, "range": "0.31 eV, 98% of their mean size (0.14 eV without RPBE)", "signs": "agree"}, "rates": {"about": "By transition-state theory, at kT/h over the highest in free energy of the top and the two sides, with no tunnelling, diffusion or count of equivalent paths. Where two fragments meet, a constant is per site, and is to be multiplied by both coverages. The adsorbate's atoms vibrate harmonically on a rigid slab, with imaginary modes and those under 50 cm⁻¹ raised to that, which understates the entropy of what is loosely bound.", "°C": [200, 300, 400], "forward": {"rev-vdW-DF2_zero_point_change_to_the_top_eV": -0.08, "rev-vdW-DF2_prefactor_over_the_top_at_300_°C_per_s": "7.6e+13", "log10_rate_constant_per_s": {"rev-vdW-DF2": [2.8, 4.8, 6.3], "r²SCAN+rVV10": [1.9, 4.1, 5.6], "optB88-vdW": [3.3, 5.2, 6.6], "RPBE": [5.3, 6.9, 8.0], "range": [3.4, 2.8, 2.4], "range_without_RPBE": [1.4, 1.1, 1.0]}}, "backward": {"rev-vdW-DF2_zero_point_change_to_the_top_eV": -0.01, "rev-vdW-DF2_prefactor_over_the_top_at_300_°C_per_s": "6.0e+13", "log10_rate_constant_per_s": {"rev-vdW-DF2": [5.4, 6.9, 8.0], "r²SCAN+rVV10": [3.0, 4.9, 6.3], "optB88-vdW": [5.8, 7.3, 8.3], "RPBE": [9.7, 10.5, 11.0], "range": [6.7, 5.6, 4.7], "range_without_RPBE": [2.8, 2.4, 2.0]}}}, "in_rev-vdW-DF2": {"apart": {"CH3C(C)(CH3)NH2*": "C to 3 Rh; N to 1 Rh", "CH3C(CH3)NH2*": "C to 1 Rh; N to 1 Rh", "C*": "C to 3 Rh"}, "along_the_path": {"before": {"eV_against_the_top_on_the_structures_mesh": -0.84, "parting_C1–C2_Å": 1.53, "bonded": "C to 3 Rh"}, "top": {"eV_against_the_top_on_the_structures_mesh": 0.0, "parting_C1–C2_Å": 2.53, "bonded": "C to 3 Rh"}, "after": {"eV_against_the_top_on_the_structures_mesh": -0.07, "parting_C1–C2_Å": 3.62, "bonded": "C to 3 Rh"}}, "at_the_top": {"bonds_to_the_slab_Å": {"C1–Rh(s)": [1.91, 1.91, 1.91]}, "own_bonds_Å": {"C2–C3": 1.49, "C2–C7": 1.49, "C2–N11": 1.32}, "bader_charge_e": 0.13, "bader_charges_e": {"C1": -0.46, "C2": 0.6, "C3": 0.03, "C7": 0.03, "N11": -1.14}, "work_function_eV": {"clean": 5.43, "with_it": 3.84}, "d_band_centre_of_the_bonded_atoms_when_clean_eV": -1.77, "largest_move_of_a_slab_atom_Å": 0.11, "wavenumbers_cm-1": "38i 39 46 94 144 181 190 204 319 381 448 499 501 546 565 677 800 915 971 1019 1035 1040 1327 1358 1361 1390 1409 1420 1431 1506 1605 2909 2913 2992 2994 3044 3047 3300 3402", "structure_Å": "C1 0.00 0.00 1.05; C2 -0.03 -1.03 3.37; C3 -1.33 -0.39 3.73; H4 -1.30 0.69 3.52; H5 -2.17 -0.83 3.17; H6 -1.50 -0.53 4.81; C7 1.26 -0.40 3.75; H8 2.11 -0.84 3.21; H9 1.41 -0.54 4.84; H10 1.24 0.68 3.55; N11 -0.03 -2.31 3.04; H12 0.83 -2.76 2.72; H13 -0.89 -2.76 2.70; Rh(s) -1.42 -0.79 0.05; Rh(s) 1.42 -0.79 0.05; Rh(s) 0.00 1.65 0.09"}}, "run_times": ["a search for a fragment's poses with the learned potential PET-MAD (77 atoms): 518 s on 16 vCPUs (AMD EPYC).", "a search for a step's saddles with the learned potential PET-MAD (77 atoms): 1,085 s on 16 vCPUs (AMD EPYC).", "rev-vdW-DF2 search for a saddle and its ends in our DFT code, with the learned potential PET-MAD choosing the steps, 2 runs (77 atoms): 547 to 2,691 s each on 16 vCPUs (AMD EPYC).", "rev-vdW-DF2 relaxation of a slab in our DFT code (64 atoms): 27 s on 16 vCPUs (AMD EPYC).", "rev-vdW-DF2 single point on a slab in our DFT code, with a search for lower electronic states, 3 runs (64 to 77 atoms): 18 to 475 s each on 16 vCPUs (AMD EPYC).", "r²SCAN+rVV10 single point on a slab in our DFT code, with a search for lower electronic states, 2 runs (64 to 77 atoms): 101 to 192 s each on 16 vCPUs (AMD EPYC).", "optB88-vdW single point on a slab in our DFT code, with a search for lower electronic states, 2 runs (64 to 77 atoms): 40 to 81 s each on 16 vCPUs (AMD EPYC).", "RPBE single point on a slab in our DFT code, with a search for lower electronic states, 2 runs (64 to 77 atoms): 29 to 60 s each on 16 vCPUs (AMD EPYC).", "searches for saddles and their ends with a learned potential, and not DFT (77 atoms): 23 s on one shared H100.", "rev-vdW-DF2 force constants of an adsorbate by finite differences in our DFT code, 3 runs (77 atoms): 485 to 622 s each on 16 vCPUs (AMD EPYC)."]}